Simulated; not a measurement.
{"series": "H on the dangling bonds in a stack of SiO₂ on the polar faces of 4H-SiC (model 4)", "what_changes": "the site", "about": "These values are gathered from the members' own records, and the series may have further members that aren't given here. A pair of members is compared in the methods that have both. The methods disagree on it if two put it in opposite orders, each by more than any stated margin, and it's otherwise too close to tell if one is within that margin. Signs are counted likewise. A percentage is null where the mean size is within the margin. Agreement between methods doesn't show that they're right.", "quantities": [{"quantity": "the binding energy against the free atoms or radicals, in eV, with the Fermi level at mid-gap in 4H-SiC", "methods_and_checks": ["Plane-wave PAW DFT, with waves that fade out about a cutoff of 510 eV and end at 561, the one k-point (¼, ¼, ¼) and 0.01 eV of Gaussian smearing. The meta-GGA r²SCAN and the screened hybrid HSE06 each relaxed all the atoms, at a fixed lattice. The learned potential PET-MAD proposed the forms. Each defect is in its lowest held charge, and a group such as OH is whole unless a note says otherwise. A layer's band edges are calculated apart, in the same functional on a k-mesh, and lined up by the potential at its inner atoms. They are the bulk material's, and lack a thin layer's confinement, though a monolayer's are those of the lone sheet. A crystal's have r²SCAN's shift from spin–orbit coupling, which nothing else has, and a glass's lie in the tails of its bands. Against 10 measured activation energies of H₂'s reaction with dangling bonds and of the H's loss, with zero-point terms, HSE06 was 0.35 eV off on average (16% of their size). That missed our marks, but beat predicting no change between like cases. The others' mean misses were: HISS 0.36 eV (17%), r²SCAN 0.39 eV (18%). At the Si and Ge of a channel, its barriers counted from H₂ in the gas were on average 0.33 eV too low (21%), and its energies to free an H atom 0.48 eV too high (18%). Some of the measured barriers count from H₂ dissolved in the oxide, which could move that first error by 0.1 eV (6%) either way. Those are all in Si, SiGe, SiC or SiO₂, and no other material's, passivant's or step's energy was checked. r²SCAN's anharmonic X–H stretches were on average 2.6% from 12 measured ones, some of them on free surfaces. That failed our check, as it did no better between like cases than predicting no change. Against 10 measured levels of dangling bonds at Si and SiC under SiO₂, HSE06 was 0.58 eV off on average (28% of the gap). That failed our check, as it did no better between like cases than predicting no change. On Si its +1/0 levels were on average 0.31 eV too low (28%), and its 0/−1 levels 0.13 eV too high (12%). On SiC those of a C adatom over a second-layer C, which may not be the measured centre, were 2.01 eV too high (62%). On the hollow site, which was tried afterwards, its +1/0 level was 0.43 eV too low (13%), and its 0/−1 level 0.92 eV too high (28%). Against 46 measured levels of main-group defects in bulk crystals, placed in the middle of such stacks' channels, HSE06 gave a value for 43, and was 0.13 eV off on average (7% of the gap). That missed our marks, but beat predicting no change between like cases. Against 24 measured levels of transition metals placed likewise, HSE06 was 0.18 eV off on average (13% of the gap). That passed our check. Against 9 measured levels in insulators, which are less surely assigned, HSE06 gave a value for 7, and was 0.54 eV off on average (8% of the insulator's calculated gap), mostly too low. That missed our marks, but beat predicting no change between like cases. Against 36 measured valence offsets at insulators, HSE06 was 0.73 eV off on average (36% of their size), mostly too low. That missed our marks, but beat predicting no change between like cases. HSE06's isotropic hyperfine couplings were a median of 22% from 9 measured ones. That missed our marks, but beat predicting no change between like cases. For SiO₂ on the polar faces of 4H-SiC (model 4), the HSE06 barrier for holes from 4H-SiC into amorphous SiO₂, at its (0001) face, is 0.30 eV (11%) under the median of 4 laboratories' measurements, which span 1.1 eV. For SiO₂ on the polar faces of 4H-SiC (model 4), the HSE06 barrier for electrons from the valence edge of 4H-SiC into amorphous SiO₂, at its (0001) face, is 1.05 eV (18%) under one laboratory's measurement."], "members": [{"member": "a dangling bond on C, backed by three C (a C on a Si site of the top layer), at H183, 1.1 Å into the 4H-SiC from interface 1, the Si face, (0001), of 4H-SiC under SiO₂", "HSE06": 4.08, "HISS": 4.13, "r²SCAN": 4.06}, {"member": "a dangling bond on C, backed by three Si, at H184, 0.9 Å into the 4H-SiC from interface 2, the C face, (000-1), of 4H-SiC under SiO₂", "note": "At mid-gap HSE06 has the charge −1 when bare, and 0 with the passivant.", "HSE06": 4.43, "HISS": 4.47, "r²SCAN": 4.26}, {"member": "a dangling bond on C, backed by three Si, at H187, 0.9 Å into the 4H-SiC from interface 2, the C face, (000-1), of 4H-SiC under SiO₂", "HSE06": 4.37, "HISS": 4.4, "r²SCAN": 4.32}, {"member": "a dangling bond on C, backed by three Si, at H188, 0.9 Å into the 4H-SiC from interface 2, the C face, (000-1), of 4H-SiC under SiO₂", "HSE06": 4.41, "HISS": 4.44, "r²SCAN": 4.35}], "agreement": {"margin": 0.05, "all methods": {"on_each_member's_sign": {"agree": 4, "disagree": 0}, "on_each_pair's_order": {"agree": 3, "disagree": 1, "too_close_to_tell": 2}}, "HISS against HSE06": {"on_each_member's_sign": {"agree": 4, "disagree": 0}, "on_each_pair's_order": {"agree": 4, "disagree": 0, "too_close_to_tell": 2}, "mean_difference": 0.0375, "mean_absolute_difference_as_percent_of_the_mean_size": 0.9, "mean_absolute_difference_in_changes_between_members_as_percent_of_their_mean_size": 6.4}, "r²SCAN against HSE06": {"on_each_member's_sign": {"agree": 4, "disagree": 0}, "on_each_pair's_order": {"agree": 3, "disagree": 1, "too_close_to_tell": 2}, "mean_difference": -0.075, "mean_absolute_difference_as_percent_of_the_mean_size": 1.7, "mean_absolute_difference_in_changes_between_members_as_percent_of_their_mean_size": 42.2}}}, {"quantity": "the energy that passivation takes up, in eV, with atoms exchanged with their elements and the Fermi level at mid-gap in 4H-SiC", "methods_and_checks": ["Plane-wave PAW DFT, with waves that fade out about a cutoff of 510 eV and end at 561, the one k-point (¼, ¼, ¼) and 0.01 eV of Gaussian smearing. The meta-GGA r²SCAN and the screened hybrid HSE06 each relaxed all the atoms, at a fixed lattice. The learned potential PET-MAD proposed the forms. Each defect is in its lowest held charge, and a group such as OH is whole unless a note says otherwise. A layer's band edges are calculated apart, in the same functional on a k-mesh, and lined up by the potential at its inner atoms. They are the bulk material's, and lack a thin layer's confinement, though a monolayer's are those of the lone sheet. A crystal's have r²SCAN's shift from spin–orbit coupling, which nothing else has, and a glass's lie in the tails of its bands. Against 10 measured activation energies of H₂'s reaction with dangling bonds and of the H's loss, with zero-point terms, HSE06 was 0.35 eV off on average (16% of their size). That missed our marks, but beat predicting no change between like cases. The others' mean misses were: HISS 0.36 eV (17%), r²SCAN 0.39 eV (18%). At the Si and Ge of a channel, its barriers counted from H₂ in the gas were on average 0.33 eV too low (21%), and its energies to free an H atom 0.48 eV too high (18%). Some of the measured barriers count from H₂ dissolved in the oxide, which could move that first error by 0.1 eV (6%) either way. Those are all in Si, SiGe, SiC or SiO₂, and no other material's, passivant's or step's energy was checked. r²SCAN's anharmonic X–H stretches were on average 2.6% from 12 measured ones, some of them on free surfaces. That failed our check, as it did no better between like cases than predicting no change. Against 10 measured levels of dangling bonds at Si and SiC under SiO₂, HSE06 was 0.58 eV off on average (28% of the gap). That failed our check, as it did no better between like cases than predicting no change. On Si its +1/0 levels were on average 0.31 eV too low (28%), and its 0/−1 levels 0.13 eV too high (12%). On SiC those of a C adatom over a second-layer C, which may not be the measured centre, were 2.01 eV too high (62%). On the hollow site, which was tried afterwards, its +1/0 level was 0.43 eV too low (13%), and its 0/−1 level 0.92 eV too high (28%). Against 46 measured levels of main-group defects in bulk crystals, placed in the middle of such stacks' channels, HSE06 gave a value for 43, and was 0.13 eV off on average (7% of the gap). That missed our marks, but beat predicting no change between like cases. Against 24 measured levels of transition metals placed likewise, HSE06 was 0.18 eV off on average (13% of the gap). That passed our check. Against 9 measured levels in insulators, which are less surely assigned, HSE06 gave a value for 7, and was 0.54 eV off on average (8% of the insulator's calculated gap), mostly too low. That missed our marks, but beat predicting no change between like cases. Against 36 measured valence offsets at insulators, HSE06 was 0.73 eV off on average (36% of their size), mostly too low. That missed our marks, but beat predicting no change between like cases. HSE06's isotropic hyperfine couplings were a median of 22% from 9 measured ones. That missed our marks, but beat predicting no change between like cases. For SiO₂ on the polar faces of 4H-SiC (model 4), the HSE06 barrier for holes from 4H-SiC into amorphous SiO₂, at its (0001) face, is 0.30 eV (11%) under the median of 4 laboratories' measurements, which span 1.1 eV. For SiO₂ on the polar faces of 4H-SiC (model 4), the HSE06 barrier for electrons from the valence edge of 4H-SiC into amorphous SiO₂, at its (0001) face, is 1.05 eV (18%) under one laboratory's measurement."], "members": [{"member": "a dangling bond on C, backed by three C (a C on a Si site of the top layer), at H183, 1.1 Å into the 4H-SiC from interface 1, the Si face, (0001), of 4H-SiC under SiO₂", "HSE06": -1.81, "HISS": -1.87, "r²SCAN": -1.72}, {"member": "a dangling bond on C, backed by three Si, at H184, 0.9 Å into the 4H-SiC from interface 2, the C face, (000-1), of 4H-SiC under SiO₂", "note": "At mid-gap HSE06 has the charge −1 when bare, and 0 with the passivant.", "HSE06": -2.16, "HISS": -2.21, "r²SCAN": -1.92}, {"member": "a dangling bond on C, backed by three Si, at H187, 0.9 Å into the 4H-SiC from interface 2, the C face, (000-1), of 4H-SiC under SiO₂", "HSE06": -2.11, "HISS": -2.14, "r²SCAN": -1.99}, {"member": "a dangling bond on C, backed by three Si, at H188, 0.9 Å into the 4H-SiC from interface 2, the C face, (000-1), of 4H-SiC under SiO₂", "HSE06": -2.14, "HISS": -2.18, "r²SCAN": -2.02}], "agreement": {"margin": 0.05, "all methods": {"on_each_member's_sign": {"agree": 4, "disagree": 0}, "on_each_pair's_order": {"agree": 3, "disagree": 1, "too_close_to_tell": 2}}, "HISS against HSE06": {"on_each_member's_sign": {"agree": 4, "disagree": 0}, "on_each_pair's_order": {"agree": 3, "disagree": 0, "too_close_to_tell": 3}, "mean_difference": -0.045, "mean_absolute_difference_as_percent_of_the_mean_size": 2.2, "mean_absolute_difference_in_changes_between_members_as_percent_of_their_mean_size": 9.3}, "r²SCAN against HSE06": {"on_each_member's_sign": {"agree": 4, "disagree": 0}, "on_each_pair's_order": {"agree": 3, "disagree": 0, "too_close_to_tell": 3}, "mean_difference": 0.143, "mean_absolute_difference_as_percent_of_the_mean_size": 6.9, "mean_absolute_difference_in_changes_between_members_as_percent_of_their_mean_size": 41.7}}}]}